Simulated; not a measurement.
{"formula": "Sc2SbTe", "space_group": "P4/mmm", "property": "surface energy and work function", "of": {"face": "(0 0 1)", "terminations": ["ScTe, with ScSb at 2.93 Å beneath it as cut", "ScSb, with ScTe at 2.93 Å beneath it as cut"]}, "method": {"name": "r²SCAN+rVV10 on a slab", "program": "dft", "known_error": "In our r²SCAN tests, work functions were 0.2 eV too low on average and up to 0.7 (37 faces of 16 crystals), and five elements' mean surface energies within 21% of measurement; compounds' are untested."}, "notes": ["The surface stress is rough: in our test on one face of a metal, it went from 0.8 to 1.9 N/m with the mesh and the thickness.", "The cut breaks 5.8 Sc–Sb (2.93 Å) and 5.8 Sc–Te (2.93 Å) bonds per nm², for the two new faces together.", "The slab's two sides differ, so its energy and stress are their means, and any pair of numbers is in the order of the terminations.", "The slab is bare and stoichiometric. A learned potential (PET-OMat) chose its cut and starting positions, from which r²SCAN+rVV10 relaxed it, with its middle held. A reconstruction may have been missed, and no other thickness was tried.", "The values leave out spin–orbit coupling."], "caution": "The crystal's structure or ground state is in some doubt; see the notes after the results.", "values": {"mean_surface_energy_J_per_m2": 0.64, "work_function_eV": [3.24, 3.87], "mean_tensile_surface_stress_averaged_over_directions_N_per_m": 1.6, "outer_atoms_move_out_from_slab_middle_A": [{"Sc": -0.25, "Te": 0.26}, {"Sc": -0.13, "Sb": 0.12}]}, "structure": {"cell": {"a": 4.141, "c": 5.853}, "sites": [["Sc", "1a", 0, 0, 0], ["Sc", "1d", 0.5, 0.5, 0.5], ["Sb", "1b", 0, 0, 0.5], ["Te", "1c", 0.5, 0.5, 0]], "relaxed_in": "r²SCAN+rVV10", "starting_structure": "a calculated one from the Alexandria database", "slab": {"atoms": 12, "thickness_A": 17.6, "surface_cell": {"a": 4.14, "b": 4.14, "gamma": 90.0}}}, "ground_state": {"method": "r²SCAN+rVV10", "program": "dft", "energy_above_hull_meV_per_atom": 40, "magnetic_order": "none"}, "notes_on_the_results": {"notes": ["The remaining notes are on the crystal's structure and ground state.", "The crystal lies 40 meV per atom above another structure of this formula, one built by analogy with a form of Sc₂CTe, in space group P6_3/mmc."]}, "run_times": {"this_property": ["The learned potential PET-OMat, first guess at the structure, which DFT may not use (4 atoms): 7 s on 4 vCPUs (AMD EPYC).", "The learned potential PET-OMat, screening and relaxations of candidate slabs, 3 runs (at most 112 atoms): from 18 s (1 face) to 1.7 min (12 faces) on 16 vCPUs, summing to 2.5 min.", "r²SCAN+rVV10 relaxation in a fixed cell, 4 runs (cell with vacuum): from 14 s (12 atoms, 81 k-points, 4 steps) to 66 s (32 atoms, 35 k-points, 5 steps) on 16 vCPUs (Intel Xeon), summing to 2.4 min.", "r²SCAN+rVV10 single point, 5 runs: from 9 s (12 atoms, 196 k-points, cell with vacuum) to 54 s (32 atoms, 70 k-points, cell with vacuum) on 16 vCPUs, summing to 2.8 min.", "r²SCAN+rVV10 single point, 2 runs (4 atoms): 19 s (2,352 k-points) and 47 s (2,300 k-points) on 4 vCPUs (Intel Xeon).", "Together these used 2.1 vCPU-hours.", "These runs were for 4 cuts of its faces together."]}}